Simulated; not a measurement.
{"formula": "Rb2TlPuCl6", "space_group": "P2_1/c", "property": "relaxed structure and formation energy", "method": {"name": "r²SCAN+U (U = 1 eV on Pu)", "program": "dft", "known_error": "On 18 oxides and halides of Np and Pu in our tests, each left out of the fit of its elements' energies, it missed measured formation enthalpies by 0.04 eV per atom on average, but, partly against estimated enthalpies, it put some halides 0.05 to 0.27 too low."}, "notes": ["A learned potential took the relaxation's first steps, and DFT finished it. No distortion of lower symmetry was looked for, except any that an order of spins or orbitals brings, so the crystal may be unstable against one.", "The values with spin–orbit coupling rest on a further run, with no atom moved and the spins started along c. All the others leave it out.", "The hull is built from a list of measured and predicted phases of these elements, in the same method. Most of those were relaxed by a learned potential and then loosely by DFT, which in a few left the potential's cell as it was.", "The energies of the metals with a U, and of O₂, F₂ and Cl₂, each have a shift that is fitted to measured formation enthalpies.", "The density takes Pu's mass number as 244.", "A label such as Cl1 counts that element's sites, in the structure's order.", "The formation energy is relative to bcc Rb, hcp Tl, Pu's fitted energy and Cl₂'s fitted energy.", "Our list of phases has no other structure of this formula, so none was compared.", "The moments on plutonium are the spins alone, without the orbital moment, which opposes the spin and is usually as large or larger. The real moments on plutonium, and their order, may be quite different, or they may vanish. With five 5f electrons plutonium's real moment is about 1 μB at most, and with six it is zero, so a larger spin here doesn't mean a larger real moment.", "Plutonium has no stable isotope, so this crystal is radioactive.", "The formation energy isn't corrected for spin–orbit coupling.", "In our tests on NpO₂ and PuO₂, the gap in r²SCAN+U was 0.9 to 1.4 eV too narrow (against the measured gaps in McCleskey et al., J. Appl. Phys. 113, 013515, 2013).", "With spin–orbit coupling a gap in r²SCAN+U is usually too narrow, so it needn't be nearer the real one than the gap without.", "r²SCAN+U can choose the wrong magnetic order, or give one to a crystal that really has none."], "caution": "Some of these results are doubtful; see the notes after them.", "structure": {"cell": {"a": 7.667, "b": 8.243, "c": 13.08, "beta": 123.18}, "sites": [["Rb", "4e", 0.213, 0.0764, 0.7441], ["Tl", "2a", 0, 0, 0], ["Pu", "2d", 0.5, 0, 0.5], ["Cl", "4e", 0.1568, 0.1775, 0.4473], ["Cl", "4e", 0.2617, 0.7247, 0.4299], ["Cl", "4e", 0.3924, 0.0527, 0.2671]], "relaxed_in": "r²SCAN+U (U = 1 eV on Pu)", "before_relaxation": {"source": "a calculated one from the Alexandria database", "space_group": "P2_1/c", "cell": {"a": 7.772, "b": 8.257, "c": 13.533, "beta": 124.58}, "sites": [["Rb", "4e", 0.2244, 0.07, 0.7499], ["Tl", "2a", 0, 0, 0], ["Pu", "2d", 0.5, 0, 0.5], ["Cl", "4e", 0.1622, 0.1822, 0.4421], ["Cl", "4e", 0.265, 0.7237, 0.4356], ["Cl", "4e", 0.39, 0.0504, 0.2717]]}}, "values": {"formation_energy_eV_per_atom": -2.137, "energy_above_hull_meV_per_atom": 24, "band_gap_eV": 2.02, "gap_is_direct": true, "least_direct_gap_eV": 2.02, "density_g_per_cm3": 3.99, "volume_Å3_per_atom": 34.59, "magnetic_order": "ferromagnetic", "kind_of_order_is_decided_in_this_method": false, "net_moment_μB_per_formula_unit": 5.0, "band_gap_with_spin_orbit_eV": 1.79, "dimensions_of_bonding": 3, "is_polar": false, "nearest_neighbours_Å": {"Pu–Cl": 2.72, "Tl–Cl": 3.15, "Rb–Cl": 3.28}, "neighbours": {"Rb": "7 Cl at 3.28 to 3.76 Å [1 more Cl at 4.14 Å]", "Tl": "6 Cl (4 at 3.15 and 2 at 3.21 Å) [TlCl₆ octahedron, angles 83 to 97°]", "Pu": "6 Cl (2 at 2.72, 2 at 2.74 and 2 at 2.75 Å) [PuCl₆ octahedron]", "Cl1": "1 Pu at 2.75 Å, 1 Tl at 3.15 Å and 3 Rb (1 at 3.30, 1 at 3.55 and 1 at 3.76 Å)", "Cl2": "1 Pu at 2.74 Å, 1 Tl at 3.21 Å and 2 Rb at 3.35 and 3.47 Å", "Cl3": "1 Pu at 2.72 Å, 1 Tl at 3.15 Å and 2 Rb at 3.28 and 3.30 Å"}, "lowest_mixture_of_other_formulas": [{"formula": "Rb2PuCl5", "space_group": "Pnma", "share_of_atoms": 0.8, "formation_energy_eV_per_atom": -2.41, "structure_is_from": "the Materials Project"}, {"formula": "TlCl", "space_group": "Cmcm", "share_of_atoms": 0.2, "formation_energy_eV_per_atom": -1.166, "structure_is_from": "the Materials Project"}], "energy_above_that_mixture_meV_per_atom": 24}, "notes_on_the_results": {"notes": ["Through its 6 Cl, Tl shares corners with 6 Pu. Through its 6 Cl, Pu shares corners with 6 Tl. That count leaves out Rb.", "The magnetic order is undecided, since the lowest states are too close to rank with confidence. The spins lie 7.7 Å or more apart and hardly couple, so they would be paramagnetic at all but the lowest temperatures.", "Occupations of the f shells' natural orbitals, out of 1 for each spin, with U = 1 eV on Pu: Pu, majority 1.00, 0.99 × 4, 0.07 × 2 and minority 0.04 × 2, 0.03, 0.02, 0.01 × 2, 0.00. These 5f orbitals are found without spin–orbit coupling, which would mix them, so the real states are combinations of them.", "The electrons with a U may settle in several states, and this is the lowest that a search found in this cell.", "The band gap is direct, at the zone-boundary point k = (0.5, 0.5, −0.5). Both edges of the gap belong to the majority spin. The valence bands are as high at the zone-boundary point k = (0, 0.5, 0.5), to within 0.01 eV. Here k is in the reciprocal axes of the conventional cell."]}, "run_times": {"relaxation_and_ground_state": ["The learned potential PET-OMat, first guess at the structure, which DFT may not use (20 atoms): 9 s on 4 vCPUs (AMD EPYC).", "r²SCAN+U single point, 10 runs (spin-polarised): from 15 s (20 atoms, 12 k-points, light settings) to 54 s (20 atoms, 18 k-points) on 16 vCPUs, summing to 5.7 min.", "r²SCAN+U single point, 3 runs (20 atoms, spin-polarised, light settings): from 43 s (8 k-points) to 89 s (12 k-points) on 4 vCPUs (Intel Xeon), summing to 3.5 min.", "r²SCAN+U search for the lowest filling of the orbitals, 2 runs (20 atoms, 4 k-points, spin-polarised, light settings): 61 s to 6.1 min each on 4 vCPUs (Intel Xeon).", "r²SCAN+U relaxation, 3 runs (20 atoms, spin-polarised): from 2.6 min (60 k-points, 2 steps) to 7.1 min (18 k-points, 11 steps) on 16 vCPUs, summing to 12 min.", "r²SCAN+U single point with band energies, 3 runs (20 atoms, spin-polarised): from 53 s (12 k-points, bands at 14 k-points) to 2.8 min (60 k-points, bands at 71 k-points) on 16 vCPUs (Intel Xeon), summing to 6.5 min.", "r²SCAN+U+SOC single point with band energies, 2 runs (20 atoms, 12 k-points): 3.6 min (bands at 14 k-points) and 37 min (with a search for the band edges over many further k-points) on 16 vCPUs.", "Together these used 18 vCPU-hours."]}}